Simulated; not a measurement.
{"film": "amorphous In–Ga–Zn oxide (In:Ga:Zn = 1:2:1)", "defect": "an oxygen vacancy", "method": "Plane-wave PAW DFT in VASP 6.6.1, with the potentials In_d, Ga_d_GW, Zn, O and H, at 450 eV, in a periodic amorphous cell of about 72 metal atoms, made self-consistent at the one k-point (¼, ¼, ¼). Each run begins with a rough one in PBEsol, which in a charged cell gives a BRMIX warning, as it starts from neutral atoms. Every run is a single point at a structure that r²SCAN relaxed in our DFT code, in a cell that a learned potential had quenched. A defect's structure is a minimum from a search about one site. It needn't be the lowest there, nor its charge the stable one. The cell has one defect for about 100 O, and a uniform background cancels any charge. Its O are matched to the perfect film's by the least movement, which also names any vacant site, and a distance from the defect is from the nearest of that site and its H. r²SCAN and LAK are meta-GGAs, and HSE06 is a screened hybrid. A hyperfine coupling, as ESR or ENDOR sees it, is between the cell's one unpaired electron and a nucleus, with the atoms at rest, scalar relativity and no spin–orbit coupling. It has an isotropic (Fermi contact) part and a dipolar one, and its principal values include both. The core's polarisation is included for O, and left out for the metals. The nuclear g-factors are 5.586 for ¹H, −0.758 for ¹⁷O, 1.231 for ¹¹⁵In, 1.344 for ⁶⁹Ga and 0.350 for ⁶⁷Zn, from PySCF's table. An atom's spin is that within its own sphere, so the atoms' spins add up to less than one, and H's small sphere holds only about 37% of a neutral H atom's. The spread is the share of the atoms over which the spin lies, by the participation ratio of their spins' sizes. The pattern's standard deviation is that in field of all the ESR lines together, resolved splittings included, from the couplings of all the cell's In, Ga and H, taken as those isotopes, over all directions, at a g of 2 and in a much greater field. It isn't one line's width, and where one nucleus gives most of it, ESR may see separate lines. In, Ga and Zn count as bonded to O within 2.65, 2.35 and 2.5 Å, and to H within 2.45, 2.2 and 2.25, and H to O within 1.3.", "film's_making": "The film is modelled by 8 cubic, periodic and stoichiometric cells of 171 atoms, with no surface and no hydrogen of their own. A learned potential cooled each from a melt, at 10 K/ps from 1,900 to 700 K, at no pressure. r²SCAN relaxed the cells to zero pressure, though a cube keeps a shear stress of about 1 GPa, and aged them: it put a vacancy (neutral, and +2) or a proton at each O, or a hydride beside each metal atom, relaxed, undid that and relaxed again, and kept any form that was over 0.04 eV lower with no O–O or metal–metal bond. A wider search can still find lower ones. A sputtered or ALD film isn't made so, and its structure may differ.", "known_errors": "Such a form is almost never the stable one, and many sites have none. Of about 2,100, 99% lay over the mean of the two neighbouring charges in HSE06, and a neutral H atom by 1.7 to 3.2 eV. In eight small radicals in r²SCAN, each element's largest principal values were on average within 3% of those of PySCF with all electrons. In another, whose spin lies in a p orbital of O, r²SCAN's isotropic part there was 50% too large, and HSE06's 4%. At a Zn with spin in its d shell, the core's term that is left out can exceed the isotropic coupling. In six defects' cells in r²SCAN, four k-points moved the largest isotropic coupling by at most 3%, though in three the gap closed, so a larger cell, which wasn't tried, might not hold the electron so. LAK's and HSE06's values are at r²SCAN's structure, and would differ at their own. No second code has repeated a film.", "lab_check": "Against the largest principal values at ten nuclei, of interstitial Zn in ZnSe, H in CaF₂, muonium in MgO and the radicals ZnH, GaO and InO, HSE06's median miss was 5%, with eight within 30%, which passes our bars of 15% and three quarters. r²SCAN's was 5%, and LAK's 6%. But the only Ga and In among them, in GaO and InO, were 46 and 68% too small in HSE06, 30 and 44% in r²SCAN, and 10 and 12% in LAK. We found no measured coupling of a vacancy, or in a film.", "series": "Hyperfine couplings: oxygen vacancies in amorphous In–Ga–Zn oxide (In:Ga:Zn = 1:2:1)", "cell": {"name": "cell 8, site 113", "atoms_with_no_defect": "In18 Ga36 Zn18 O99", "side_Å": 12.93, "film's_density_g/cm³": 5.66}, "charge": "+1", "metals_about_the_vacant_site_in_the_perfect_film": "Ga2Zn", "atoms_within_4_Å_of_the_defect_or_described_below,_by_their_numbers_in_this_cell,_xyz_in_Å": "the vacant site: 0.00 0.00 0.00; Zn 57: -1.14 -1.35 -0.03; Ga 30: -0.45 1.05 -1.52; O 157: -0.98 -0.64 1.83; Ga 45: 0.63 0.20 2.23; O 143: 2.09 0.68 1.12; Ga 44: 2.78 -0.66 0.07; O 147: 0.70 2.49 -1.23; O 108: 2.32 -1.10 -1.63; O 131: -2.08 1.90 -1.28; O 77: -3.04 -0.78 0.28; O 138: 2.21 -2.16 1.03; O 134: -0.03 0.53 -3.23; O 92: 0.26 1.91 2.81; O 122: -1.18 -3.22 -0.36; Ga 39: -2.87 -0.34 2.21; Zn 66: 1.71 -0.17 -3.25; O 101: 1.51 -0.88 3.41; In 2: -3.77 1.11 -0.39; In 3: -0.69 1.24 -5.07; Zn 65: -2.37 3.38 -2.47", "about_this_form": ["The perfect film here is a lower form of the cell, to which the search for this defect led."], "electrons": "one more than O²⁻, OH⁻, H⁻ and H₂ need", "spin's_spread": {"r²SCAN": 0.036, "LAK": 0.039, "HSE06": 0.032}, "atom_with_the_most_spin_in_its_sphere": {"r²SCAN": "Ga 30", "LAK": "Ga 30", "HSE06": "Ga 30"}, "nuclei,_which_are_any_H_and_the_atoms_with_the_most_spin_or_contact_density": [{"nucleus": "⁶⁹Ga of atom 30", "neighbours": "O at 1.83, 1.86 and 1.87 Å; nearest metal Zn at 2.91 Å", "from_the_defect_Å": 1.9, "in_the_perfect_film": "O at 1.83, 1.84, 1.85 and 1.86 Å; nearest metal Zn at 3.04 Å", "moved_from_there_Å": 0.2, "spin_in_s,_p_and_d": {"r²SCAN": "0.101 0.109 0.008", "LAK": "0.102 0.105 0.006", "HSE06": "0.105 0.114 0.010"}, "isotropic_coupling_MHz": {"r²SCAN": 1927, "LAK": 1966, "HSE06": 1988}, "principal_values_MHz": {"r²SCAN": [1856, 1858, 2067], "LAK": [1891, 1893, 2112], "HSE06": [1913, 1916, 2135]}}, {"nucleus": "⁶⁷Zn of atom 57", "neighbours": "O at 1.89, 1.99 and 2.01 Å; nearest metal Ga at 2.91 Å", "from_the_defect_Å": 1.77, "in_the_perfect_film": "O at 1.87, 1.90, 2.04 and 2.16 Å; nearest metal Zn at 2.91 Å", "moved_from_there_Å": 0.23, "spin_in_s,_p_and_d": {"r²SCAN": "0.026 0.039 0.014", "LAK": "0.025 0.039 0.015", "HSE06": "0.029 0.040 0.012"}, "isotropic_coupling_MHz": {"r²SCAN": 115, "LAK": 105, "HSE06": 121}, "principal_values_MHz": {"r²SCAN": [104, 109, 131], "LAK": [94, 99, 123], "HSE06": [111, 115, 138]}}, {"nucleus": "¹⁷O of atom 131", "neighbours_(and_how_many_O_each_metal_has)": "Ga at 1.86 Å (3 O), Zn at 1.93 Å (4 O), In at 2.06 Å (5 O)", "from_the_defect_Å": 3.09, "in_the_perfect_film": "Ga at 1.86 Å (4 O), Zn at 1.93 Å (4 O), In at 2.06 Å (5 O)", "moved_from_there_Å": 0.08, "spin_in_s,_p_and_d": {"r²SCAN": "0.006 0.051 0.000", "LAK": "0.006 0.054 0.000", "HSE06": "0.006 0.049 0.000"}, "isotropic_coupling_MHz": {"r²SCAN": -53.2, "LAK": -54.9, "HSE06": -53.2}, "principal_values_MHz": {"r²SCAN": [-42.7, -43.1, -73.7], "LAK": [-44.8, -45.2, -74.7], "HSE06": [-42.7, -43.4, -73.4]}}, {"nucleus": "¹⁷O of atom 134", "neighbours_(and_how_many_O_each_metal_has)": "Ga at 1.83 Å (3 O), Zn at 1.88 Å (4 O), In at 2.08 Å (5 O)", "from_the_defect_Å": 3.28, "in_the_perfect_film": "Ga at 1.85 Å (4 O), Zn at 1.88 Å (4 O), In at 2.09 Å (5 O)", "moved_from_there_Å": 0.12, "spin_in_s,_p_and_d": {"r²SCAN": "0.007 0.043 0.000", "LAK": "0.007 0.047 0.000", "HSE06": "0.007 0.041 0.000"}, "isotropic_coupling_MHz": {"r²SCAN": -60.7, "LAK": -61.5, "HSE06": -60.4}, "principal_values_MHz": {"r²SCAN": [-51.6, -52.0, -78.4], "LAK": [-52.5, -52.8, -79.2], "HSE06": [-51.4, -52.0, -77.8]}}, {"nucleus": "¹¹⁵In of atom 3", "neighbours": "O at 2.08, 2.11, 2.13, 2.15 and 2.19 Å; nearest metal Ga at 3.14 Å", "from_the_defect_Å": 5.27, "in_the_perfect_film": "O at 2.09, 2.11, 2.14, 2.19 and 2.19 Å; nearest metal Ga at 3.16 Å", "moved_from_there_Å": 0.1, "spin_in_s,_p_and_d": {"r²SCAN": "0.005 0.005 0.002", "LAK": "0.005 0.005 0.002", "HSE06": "0.005 0.005 0.002"}, "isotropic_coupling_MHz": {"r²SCAN": 156, "LAK": 135, "HSE06": 140}, "principal_values_MHz": {"r²SCAN": [150, 150, 168], "LAK": [128, 129, 147], "HSE06": [133, 134, 152]}}, {"nucleus": "⁶⁷Zn of atom 65", "neighbours": "O at 1.92, 1.93, 1.94 and 1.99 Å; nearest metal Ga at 3.01 Å", "from_the_defect_Å": 4.82, "in_the_perfect_film": "O at 1.93, 1.93, 1.95 and 1.99 Å; nearest metal Ga at 3.02 Å", "moved_from_there_Å": 0.05, "spin_in_s,_p_and_d": {"r²SCAN": "0.003 0.003 0.003", "LAK": "0.003 0.003 0.003", "HSE06": "0.003 0.003 0.002"}, "isotropic_coupling_MHz": {"r²SCAN": 12.0, "LAK": 11.2, "HSE06": 10.8}, "principal_values_MHz": {"r²SCAN": [10.7, 11.3, 13.8], "LAK": [10.0, 10.6, 13.1], "HSE06": [9.8, 10.2, 12.3]}}], "ESR_pattern's_standard_deviation_mT": {"whole": {"r²SCAN": 78.8, "LAK": 79.9, "HSE06": 80.9}, "without_the_nucleus_that_adds_most": {"r²SCAN": 16.5, "LAK": 14.3, "HSE06": 14.7}}, "run_times": ["r²SCAN single point with spin, and hyperfine couplings, in VASP (170 atoms): 2,046 s on 16 vCPUs (AMD EPYC).", "LAK single point with spin, and hyperfine couplings, in VASP (170 atoms): 2,680 s on 16 vCPUs (AMD EPYC).", "HSE06 single point with spin, and hyperfine couplings, in VASP (170 atoms): 4,932 s on 32 vCPUs (AMD EPYC)."]}